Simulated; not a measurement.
{"formula": "Eu2YbWO6", "space_group": "C2/m", "property": "relaxed structure and formation energy", "method": {"name": "r²SCAN+U (U = 3 eV on W)", "program": "dft", "known_error": "On oxides and halides with a U in our tests, it missed measured formation enthalpies by 0.03 eV per atom and volumes by 1% on average."}, "notes": ["DFT took every step of the relaxation. No distortion of lower symmetry was looked for, except any that an order of spins or orbitals brings, so the crystal may be unstable against one.", "The values with spin–orbit coupling rest on a further run, with no atom moved and the spins started along c. All the others leave it out.", "The hull is built from a list of measured and predicted phases of these elements, in the same method. Most of those were relaxed by a learned potential and then loosely by DFT, which in a few left the potential's cell as it was.", "The energies of the metals with a U, and of O₂, F₂ and Cl₂, each have a shift that is fitted to measured formation enthalpies.", "A label such as O1 counts that element's sites, in the structure's order.", "Our list of phases has no other structure of this formula, so none was compared.", "r²SCAN can make the volume of a compound of divalent Eu 5% too small. r²SCAN binds trivalent Yb too weakly, by about 0.6 eV for each Yb atom beyond its usual error, and divalent YbCl₂ by 0.4, in our tests against measurement. It also puts Yb's filled 4f levels too high, which narrows the gap of a compound of divalent Yb or closes it.", "The formation energy isn't corrected for spin–orbit coupling.", "The magnetic orders were compared without spin–orbit coupling, which is strong on W, and can change which is lowest.", "r²SCAN+U can choose the wrong magnetic order, or give one to a crystal that really has none."], "caution": "Some of these results are doubtful; see the notes after them.", "structure": {"cell": {"a": 9.912, "b": 5.795, "c": 5.849, "beta": 125.43}, "sites": [["Eu", "4i", 0.247, 0, 0.7243], ["Yb", "2a", 0, 0, 0], ["W", "2d", 0, 0.5, 0.5], ["O", "4i", 0.2733, 0, 0.1715], ["O", "8j", 0.0607, 0.2604, 0.3247]], "relaxed_in": "r²SCAN+U (U = 3 eV on W)", "before_relaxation": {"source": "a calculated one from the Open Quantum Materials Database", "space_group": "P-1", "cell": {"a": 5.598, "b": 5.648, "c": 5.676, "alpha": 90.35, "beta": 118.81, "gamma": 119.5}, "sites": [["Eu", "2i", 0.4911, 0.2582, 0.7295], ["Yb", "1a", 0, 0, 0], ["W", "1g", 0, 0.5, 0.5], ["O", "2i", 0.0228, 0.8102, 0.3481], ["O", "2i", 0.0803, 0.7011, 0.8337], ["O", "2i", 0.4673, 0.6768, 0.6815]]}}, "values": {"formation_energy_eV_per_atom": -3.078, "energy_above_hull_meV_per_atom": 3, "band_gap_eV": 0.0, "states_at_fermi_level_per_eV_per_atom": 1.05, "unenhanced_sommerfeld_coefficient_mJ_per_K2_per_mol_of_atoms": 2.46, "density_g_per_cm3": 9.18, "volume_Å3_per_atom": 13.69, "magnetic_order": "ferrimagnetic", "kind_of_order_is_decided_in_this_method": true, "net_moment_μB_per_formula_unit": 14.0, "band_gap_with_spin_orbit_eV": 0.0, "states_at_fermi_level_with_spin_orbit_per_eV_per_atom": 1.41, "dimensions_of_bonding": 3, "is_polar": false, "nearest_neighbours_Å": {"W–O": 1.93, "Yb–O": 2.22, "Eu–O": 2.47}, "neighbours": {"Eu": "7 O (5 at 2.47 to 2.50 and 2 at 2.99 Å) [4 more O at 3.26 to 3.36 Å]", "Yb": "6 O (4 at 2.22 and 2 at 2.28 Å) [YbO₆ octahedron, angles 86 to 94°]", "W": "6 O (2 at 1.93 and 4 at 2.01 Å) [WO₆ octahedron]", "O1": "1 W at 1.93 Å, 1 Yb at 2.28 Å and 3 Eu (1 at 2.47 and 2 at 2.99 Å)", "O2": "1 W at 2.01 Å, 1 Yb at 2.22 Å and 2 Eu at 2.48 and 2.50 Å"}, "shortest_distances_of_other_pairs_Å": {"Eu–W": 3.44, "Eu–Yb": 3.45, "Eu–Eu": 3.93}, "lowest_mixture_of_other_formulas": [{"formula": "Eu3WO7", "space_group": "Cmcm", "share_of_atoms": 0.688, "formation_energy_eV_per_atom": -3.066, "structure_is_by_analogy": true}, {"formula": "Yb2O3", "space_group": "Ia-3", "share_of_atoms": 0.188, "formation_energy_eV_per_atom": -3.558, "structure_is_from": "the Materials Project"}, {"formula": "EuYb2O4", "space_group": "Pnma", "share_of_atoms": 0.087, "formation_energy_eV_per_atom": -3.499, "structure_is_by_analogy": true}, {"formula": "W", "share_of_atoms": 0.037}], "energy_above_that_mixture_meV_per_atom": 3}, "notes_on_the_results": {"notes": ["The states at the Fermi level are averaged over about 0.1 eV. Its bands overlap so little that this average may be what gives it most of them, so they and the Sommerfeld coefficient are only rough.", "The crystal's relaxation began in space group P-1 with 10 atoms in the primitive cell, and ended within 0.03 Å of the higher symmetry of space group C2/m.", "Through its 7 O, Eu shares edges with 4 Eu, 3 Yb and 3 W, and corners with 2 Eu, 1 Yb and 1 W. Through its 6 O, Yb shares edges with 6 Eu, and corners with 2 Eu and 6 W. Through its 6 O, W shares edges with 6 Eu, and corners with 2 Eu and 6 Yb.", "The formation energy is relative to distorted bcc Eu (antiferromagnetic in r²SCAN), fcc Yb, W's fitted energy and O₂'s fitted energy.", "The lowest calculated mixture of competing phases rests on the fitted energy of W, with which that metal's compounds are usually off by 0.1 eV for each of its atoms, and seldom by over 0.3. Alloys and other metal-rich compounds of W are left out in r²SCAN+U, and one of them might lower the mixture.", "Occupations of the d shells' natural orbitals, out of 1 for each spin, with U = 3 eV on W: W, majority 0.96, 0.39, 0.35, 0.34, 0.31 and minority 0.36, 0.35, 0.25 × 2, 0.20.", "The electrons with a U may settle in several states, and this is the lowest that a search found in this cell.", "Any gap is under 0.05 eV, as the valence and conduction bands touch or nearly do. They are at most 0.01 eV apart. r²SCAN puts europium's filled 4f states too high, which often closes a gap, and then makes its magnetic order unreliable. In that functional the crystal's electrons nearly fill whole bands, so the real one may well be a semiconductor.", "Spin–orbit coupling's change in the states at the Fermi level is so large that it may come from a sharp peak in the density of states, and is then unreliable."]}, "run_times": {"relaxation_and_ground_state": ["The learned potential PET-OMat, first guess at the structure, which DFT may not use (10 atoms): 7 s on 4 vCPUs (AMD EPYC).", "r²SCAN+U single point, with its SCF unconverged (10 atoms, 4×4×4 k-mesh, spin-polarised): 88 s on 4 vCPUs (AMD EPYC).", "r²SCAN+U single point, with its SCF unconverged, 2 runs (20 atoms, spin-polarised): 1.9 min (108 k-points, light settings) and 24 min (405 k-points) on 16 vCPUs (Intel Xeon).", "r²SCAN+U single point, 16 runs (spin-polarised): from 51 s (10 atoms, 6×6×6 k-mesh, light settings) to 14 min (20 atoms, 108 k-points, light settings) on 16 vCPUs (Intel Xeon), summing to 85 min.", "r²SCAN+U single point, 16 runs (10 atoms, spin-polarised): from 69 s to 7.8 min (both of those: 4×4×4 k-mesh) on 4 vCPUs, summing to 50 min.", "r²SCAN+U single point (20 atoms, 405 k-points, spin-polarised): 33 min on 32 vCPUs (Intel Xeon).", "r²SCAN+U search for the lowest filling of the orbitals, 3 runs (10 atoms, 3×3×3 k-mesh, spin-polarised, light settings): 2.2 to 5.0 min each on 4 vCPUs, summing to 9.9 min.", "r²SCAN+U relaxation, with its SCF unconverged, 8 runs (spin-polarised): from 67 s (10 atoms, 5×5×5 k-mesh) to 9.8 min (10 atoms, 810 k-points) on 16 vCPUs, summing to 42 min.", "r²SCAN+U relaxation, with its SCF unconverged, 3 runs (10 atoms, spin-polarised): from 24 min (7×7×7 k-mesh, 12 steps) to 52 min (810 k-points, 3 steps) on 32 vCPUs, summing to 1.7 h.", "r²SCAN+U relaxation, 4 runs (10 atoms, spin-polarised): from 8.7 min (5×5×5 k-mesh, 8 steps) to 30 min (7×7×7 k-mesh, 12 steps) on 16 vCPUs, summing to 73 min.", "r²SCAN+U relaxation, 3 runs (spin-polarised): from 24 min (10 atoms, 7×7×7 k-mesh, 12 steps) to 30 min (20 atoms, 150 k-points, 11 steps) on 32 vCPUs (AMD EPYC), summing to 81 min.", "r²SCAN+U single point with band energies, with its SCF unconverged, 3 runs (10 atoms, 810 k-points, spin-polarised): from 7.8 min (bands at 21 k-points) to 10 min (bands at 435 k-points) on 16 vCPUs (Intel Xeon), summing to 28 min.", "r²SCAN+U single point with band energies, 3 runs (10 atoms, 810 k-points, spin-polarised): from 2.4 min (bands at 21 k-points) to 6.1 min (bands at 435 k-points) on 16 vCPUs, summing to 14 min.", "r²SCAN+U single point with density of states (10 atoms, 5×5×5 k-mesh, 10×10×10 k-mesh for the density of states, spin-polarised): 1.8 min on 16 vCPUs (Intel Xeon).", "r²SCAN+U+SOC single point with density of states (10 atoms, 5×5×5 k-mesh, 10×10×10 k-mesh for the density of states): 6.7 min on 32 vCPUs (Intel Xeon).", "Together these used 193 vCPU-hours."]}}